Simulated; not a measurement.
{"formula": "La2NTe", "space_group": "Cccm", "property": "electric field gradients and quadrupole couplings", "method": {"name": "r²SCAN+rVV10", "program": "dft", "known_error": "In our tests on 74 crystals, none a known magnet or with a U, 83 quadrupole couplings lay typically 10% from the measured ones, but small ones can be far off, and in four salts with nearly degenerate d orbitals Fe's Mössbauer splittings were mostly 1.6 to 3 times too large."}, "notes": ["The gradients are for atoms at rest. Vzz is the tensor's principal value of largest size. A coupling is the size of eQVzz/h, for the isotope's tabulated quadrupole moment Q (Stone, IAEA, INDC(NDS)-0833, 2021).", "Spin–orbit coupling is left out, which can move the gradients at and beside Te. In our tests it moved some heavy elements' by next to nothing, and Bi's in Bi₂Se₃ by over half.", "The gradients are those of the magnetic state, whose order, uneven filling of the orbitals or slight distortion can give a site a gradient or an asymmetry that the structure's symmetry forbids. Where it makes a site's atoms differ, the largest is given. An NQR line leaves out the hyperfine field of that order, which would split it.", "The remaining notes are on the crystal's structure and ground state.", "r²SCAN+rVV10 can choose the wrong magnetic order, or give one to a crystal that really has none."], "caution": "The crystal's structure or ground state is in some doubt; see the notes after the results.", "structure": {"cell": {"a": 5.759, "b": 13.23, "c": 5.953}, "sites": [["La", "8l", 0.2154, 0.9022, 0], ["N", "4a", 0, 0, 0.25], ["Te", "4e", 0.25, 0.25, 0]], "relaxed_in": "r²SCAN+rVV10", "starting_structure": "a calculated one from the Alexandria database"}, "values": {"sites": {"La": {"Vzz_1e21_V_per_m2": 15.3, "asymmetry": 0.41, "isotope": "139La", "quadrupole_coupling_size_MHz": 76.2, "highest_NQR_line_MHz": 16.0}, "N": {"Vzz_1e21_V_per_m2": -1.06, "asymmetry": 0.54, "Vzz_axis": "along c", "isotope": "14N", "quadrupole_coupling_size_MHz": 0.523, "highest_NQR_line_MHz": 0.462}, "Te": {"Vzz_1e21_V_per_m2": 3.77, "asymmetry": 0.54}}}, "ground_state": {"method": "r²SCAN+rVV10", "program": "dft", "energy_above_hull_meV_per_atom": 24, "magnetic_order": "antiferromagnetic"}, "notes_on_the_results": {"notes": ["By Löwdin's projections, N's p orbital along the axis of Vzz holds 1.35 electrons, and the two across it 1.35 each on average. These counts move charge from anions to cations, so they compare only between sites with like neighbours, and to about 0.03 electron. In our tests an imbalance of under 0.2 electron followed the gradient poorly.", "The remaining notes are on the crystal's structure and ground state.", "The crystal lies 24 meV per atom above another structure of this formula, one built by analogy with a form of La₂BiN, in space group P4/nmm.", "In r²SCAN+rVV10, a gap as narrow as this crystal's is often half the real one, or less."]}, "run_times": {"this_property": ["r²SCAN+rVV10 single point with electric field gradients (16 atoms, 210 k-points, spin-polarised): 33 s on 16 vCPUs (AMD EPYC).", "r²SCAN+rVV10 single point (16 atoms, 210 k-points, spin-polarised): 48 s on 16 vCPUs (AMD EPYC).", "Together these used 22 vCPU-minutes."]}}